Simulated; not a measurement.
{"formula": "SrHgSn", "space_group": "P6_3mc", "property": "surface energy and work function", "of": {"face": "(0 0 0 1)", "terminations": ["Hg, with Sn at 0.65 Å beneath it as cut", "Sr, with Sn at 1.81 Å beneath it as cut"]}, "method": {"name": "r²SCAN on a slab", "program": "dft", "known_error": "In our r²SCAN tests, work functions were 0.2 eV too low on average and up to 0.7 (37 faces of 16 crystals), and five elements' mean surface energies within 21% of measurement; compounds' are untested."}, "notes": ["The surface stress is rough: in our test on one face of a metal, it went from 0.8 to 1.9 N/m with the mesh and the thickness.", "The cut breaks 14.2 Sr–Hg (3.32 Å), 14.2 Sr–Sn (3.70 Å) and 4.7 Hg–Sn (3.52 Å) bonds per nm², for the two new faces together.", "The slab's two sides differ, so its energy and stress are their means, and any pair of numbers is in the order of the terminations.", "The slab is bare and stoichiometric. A learned potential (PET-OMat) chose its cut and starting positions, from which r²SCAN relaxed it, with its middle held. A reconstruction may have been missed, and no other thickness was tried.", "The values leave out spin–orbit coupling."], "caution": "The crystal's structure or ground state is in some doubt; see the notes after the results.", "structure": {"cell": {"a": 4.932, "c": 8.345}, "sites": [["Sr", "2a", 0, 0, 0], ["Hg", "2b", "1/3", "2/3", 0.2046], ["Sn", "2b", "1/3", "2/3", 0.7825]], "relaxed_in": "r²SCAN", "starting_structure": "a calculated one from the Materials Project", "slab": {"atoms": 12, "thickness_A": 16.7, "surface_cell": {"a": 4.93, "b": 4.93, "gamma": 120.0}}}, "values": {"mean_surface_energy_J_per_m2": 0.71, "work_function_eV": [4.39, 2.41], "mean_tensile_surface_stress_averaged_over_directions_N_per_m": -0.3, "outer_atoms_move_out_from_slab_middle_A": [{"Hg": -0.55}, {"Sr": -0.14}]}, "ground_state": {"method": "r²SCAN", "program": "dft", "energy_above_hull_meV_per_atom": 0, "magnetic_order": "none"}, "notes_on_the_results": {"notes": ["Another cut of this face gives 0.75 J/m², as the mean of its two sides.", "The remaining notes are on the crystal's structure and ground state.", "Learned potentials relaxed some other structures of this formula and put them higher, and DFT didn't calculate them, so one may still be lower."]}, "run_times": {"this_property": ["The learned potential PET-OMat, first guess at the structure, which DFT may not use (6 atoms): 10 s on 4 vCPUs (AMD EPYC).", "The learned potential PET-OMat, screening and relaxations of candidate slabs, 3 runs (at most 112 atoms): from 29 s (1 face) to 5.0 min (12 faces) on 16 vCPUs (AMD EPYC), summing to 6.4 min.", "r²SCAN relaxation in a fixed cell, 6 runs (cell with vacuum): from 17 s (12 atoms, 64 k-points, 6 steps) to 6.8 min (60 atoms, 16 k-points, 9 steps) on 16 vCPUs (AMD EPYC), summing to 13 min.", "r²SCAN single point, 7 runs: from 22 s (12 atoms, 616 k-points) to 4.2 min (60 atoms, 30 k-points, cell with vacuum) on 16 vCPUs (AMD EPYC), summing to 10 min.", "r²SCAN single point, 4 runs: from 21 s (6 atoms, 968 k-points) to 1.7 min (6 atoms, 1,210 k-points) on 4 vCPUs (AMD EPYC), summing to 4.0 min.", "Together these used 8.0 vCPU-hours.", "These runs were for 6 cuts of its faces together."]}}